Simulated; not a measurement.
{"formula": "Pt2ZnAl3", "space_group": "Pmc2_1", "property": "plasma frequency and Fermi velocity", "method": {"name": "r²SCAN", "program": "The DFT code and BoltzTraP2 26.3.1", "known_error": "In our tests on 28 metals, its plasma frequencies missed the measured ones by 13% in the median and were mostly too high, most of all in the magnets Fe and FeSn, at 1.7 and 2.6 times the measured."}, "notes": ["BoltzTraP2 interpolated the bands from 507 irreducible k-points. The sums over the Fermi surface are at 300 K, without spin–orbit coupling. The plasma frequency is Drude's, unscreened. All electrons are taken to have one mean free path λ, which isn't calculated. Correlations that make electrons heavier are left out."], "structure": {"cell": {"a": 4.091, "b": 8.098, "c": 5.424}, "sites": [["Pt", "2a", 0, 0.0913, 0], ["Pt", "2b", 0.5, 0.3898, 0.5142], ["Zn", "2a", 0, 0.4254, 0.8304], ["Al", "2a", 0, 0.2219, 0.4167], ["Al", "2b", 0.5, 0.0799, 0.6853], ["Al", "2b", 0.5, 0.2927, 0.0745]], "relaxed_in": "r²SCAN", "starting_structure": "a calculated one from the Alexandria database"}, "values": {"plasma_frequency_eV": 5.21, "rms_fermi_velocity_1e5_m_per_s": 9.71, "resistivity_times_mean_free_path_1e-16_ohm_m2": 18.3, "lowest_plasma_frequency_eV": 4.13, "highest_plasma_frequency_eV": 6.84, "resistivity_times_mean_free_path_along_best_axis_1e-16_ohm_m2": 11.3, "resistivity_times_mean_free_path_along_worst_axis_1e-16_ohm_m2": 26.9}, "ground_state": {"method": "r²SCAN", "program": "dft", "energy_above_hull_meV_per_atom": 71, "magnetic_order": "none"}, "notes_on_the_results": {"notes": ["The plasma frequency is 6.84 eV along a, 4.21 along b and 4.13 along c, with a root mean square of 5.21. On their own k-mesh, these sums have 0.17 states per eV and atom at the Fermi level.", "The resistivity times λ is 11.3 × 10⁻¹⁶ Ω m² along a, 26.0 along b and 26.9 along c, with a harmonic mean of 18.3."]}, "run_times": {"this_property": ["r²SCAN single point with band energies, 5 runs (12 atoms, 240 k-points): from 8 s (bands at 84 k-points) to 25 s (bands at 320 k-points) on 16 vCPUs (AMD EPYC), summing to 89 s.", "BoltzTraP2, band interpolation and Boltzmann transport, 3 runs (12 atoms, 7 bands): from 10 s (84 irreducible k-points) to 15 s (507 irreducible k-points) on 4 vCPUs (AMD EPYC), summing to 37 s.", "Together these used 26 vCPU-minutes."]}}